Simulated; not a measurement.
{"formula": "EuCu4P3", "space_group": "P4/mmm", "property": "magnetic moments under pressure", "method": {"name": "r²SCAN, from cells of slightly less and more volume with the shape and atoms relaxed, at 0 K", "program": "dft", "known_error": "In our tests of r²SCAN on three strongly magnetic metals, the net moment's fall with pressure was within 12% of the measured one in two of them, but three times too small in YFe₂, and in 29 crystals whose d ln m/d ln V was 1 or more, another meta-GGA found no magnetic order in half, and typically differed by a factor of two in the rest."}, "notes": ["The remaining notes are on the crystal's structure and ground state.", "r²SCAN puts Eu's filled 4f levels too high, which narrows the gap of a compound of divalent Eu or closes it, and its volume can be 5% too small. It also binds trivalent Eu too weakly, by about 0.6 eV for each Eu atom beyond its usual error, in our test against measurement.", "r²SCAN can choose the wrong magnetic order in a metal."], "structure": {"cell": {"a": 4.011, "c": 7.426}, "sites": [["Eu", "1a", 0, 0, 0], ["Cu", "4i", 0, 0.5, 0.3255], ["P", "1b", 0, 0, 0.5], ["P", "2h", 0.5, 0.5, 0.1528]], "relaxed_in": "r²SCAN", "starting_structure": "a measured one from the Crystallography Open Database"}, "values": {"log_moment_slope_with_log_volume": 0.06, "hydrostatic_bulk_modulus_GPa": 110}, "ground_state": {"method": "r²SCAN", "program": "dft", "energy_above_hull_meV_per_atom": 0, "magnetic_order": "ferromagnetic"}, "notes_on_the_results": {"notes": ["With 2% less and more volume (steps of 0.02 in ln V), and the shape and atoms relaxed, in the same magnetic order, the pressure changes by +2.31 and −2.10 GPa, which is a bulk modulus of 110 GPa. Each 1% of volume changes a by 0.34% and c by 0.32%.", "The integral of the spin density's size, which is 0.89 μB per atom, changes by −0.13% when squeezed and by +0.13% when stretched, so d ln m/d ln V is 0.06. The net moment changes by −0.011 and +0.012 μB per formula unit."]}, "run_times": {"this_property": ["r²SCAN relaxation in a fixed cell, 5 runs (8 atoms, 720 k-points, spin-polarised): from 12 s (1 step) to 22 s (4 steps) on 16 vCPUs (AMD EPYC), summing to 83 s."]}}